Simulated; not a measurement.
{"formula": "BaF2", "space_group": "Fm-3m", "property": "the optical frequencies, with the atoms that move in each", "method": {"name": "lattice dynamics at Γ, starting from the crystal as relaxed in vdW-DF2", "program": "VASP 6.6.1", "run_in": "vdW-DF2", "as_run": ["VASP calculated the vibrations at Γ from displacements in vdW-DF2, for the relaxed crystal."], "in_general": "The harmonic frequencies at the zone centre of the primitive cell are calculated in the ground state's own method and magnetic order, for a metal or an insulator. They leave out the longitudinal shift, anharmonicity and the rest of the zone, so they can't show that a crystal is stable. Against 15 or more crystals' measurements, r²SCAN's and HSE06's highest frequency was typically 2 or 3% off, more if soft. Our DFT code gives the force constants, or VASP the forces on displaced atoms, from which our own scripts take them. The scripts impose the crystal's symmetry and the acoustic sum rule, and find the modes."}, "notes": ["VASP calculated the vibrations at Γ from displacements in vdW-DF2, for the relaxed crystal."], "values": {"lowest_optical_vibration_at_Γ_in_cm⁻¹": 178, "highest_vibration_at_Γ_without_the_longitudinal_shift_in_cm⁻¹": 238}, "structure": {"cell": {"a": 6.323}, "sites": [["Ba", "4a", 0, 0, 0], ["F", "8c", 0.25, 0.25, 0.25]], "relaxed_in": "vdW-DF2", "starting_structure": "a measured one from the Crystallography Open Database"}, "notes_on_the_results": {"notes": ["Optical vibrations at Γ in cm⁻¹, each with the element that has the largest share of its kinetic energy: 178 (×3, 78% F), 238 (×3, 100% F). In a polar crystal these are the transverse frequencies.", "Each element's frequency in cm⁻¹, if one of its atoms moved in every primitive cell, all in step, with the other atoms held, as a root mean square over sites and directions: Ba 83 and F 202. The root mean square of all the frequencies at Γ, with the three acoustic ones as zero, is 171 cm⁻¹."]}, "run_times": {"this_calculation": ["VASP, vdW-DF2 forces in one displaced cell for Γ phonons, 2 runs (3 atoms, 5×5×5 k-mesh): 26 to 27 s each on 16 vCPUs (AMD EPYC)."]}}